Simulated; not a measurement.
{"formula": "Tl5SbO5", "space_group": "Cmc2_1", "property": "band gap", "method": {"name": "HSE06, without phonons or spin–orbit coupling, but for the values that name the coupling", "program": "dft", "known_error": "In our tests on 150 semiconductors to which it gave 1 to 4 eV, HSE06 missed the measured gap by 0.3 eV on average, and was up to about 1 eV too narrow in ionic ones."}, "notes": ["The change that spin–orbit coupling makes to the gap is from HSE06 made self-consistent with it.", "In our tests on 16 gaps under 4 eV, HSE06 with the coupling was 0.2 eV narrower than measured on average, and it can be 1 eV narrower in an ionic crystal.", "Coordinates of k are in the reciprocal axes of the conventional cell."], "structure": {"cell": {"a": 10.877, "b": 11.979, "c": 13.761}, "sites": [["Tl", "4a", 0, 0.0231, 0], ["Tl", "4a", 0, 0.2397, 0.8401], ["Tl", "8b", 0.1631, 0.0258, 0.2449], ["Tl", "8b", 0.1623, 0.2621, 0.6062], ["Tl", "8b", 0.1604, 0.4619, 0.9872], ["Tl", "8b", 0.164, 0.3014, 0.3512], ["Sb", "4a", 0, 0.2579, 0.1352], ["Sb", "4a", 0, 0.4919, 0.7193], ["O", "4a", 0, 0.1978, 0.2711], ["O", "4a", 0, 0.3227, 0.0025], ["O", "4a", 0, 0.4368, 0.5835], ["O", "4a", 0, 0.4471, 0.3535], ["O", "8b", 0.1207, 0.3804, 0.18], ["O", "8b", 0.133, 0.3844, 0.752], ["O", "8b", 0.1313, 0.1496, 0.1016]], "relaxed_in": "r²SCAN", "starting_structure": "a measured one from the Crystallography Open Database"}, "values": {"band_gap_eV": 2.06, "gap_type": "direct", "valence_top_at": "zone-boundary point k = (0, 1, 0)", "conduction_bottom_at": "zone-boundary point k = (0, 1, 0)", "least_direct_gap_eV": 2.06, "band_gap_with_spin_orbit_eV": 1.98, "least_direct_gap_with_spin_orbit_eV": 1.98}, "ground_state": {"method": "r²SCAN", "program": "dft", "energy_above_hull_meV_per_atom": 0, "band_gap_eV": 1.7, "band_gap_with_spin_orbit_eV": 1.62, "magnetic_order": "none"}, "run_times": {"this_property": ["HSE06 single point with band energies (44 atoms, 8 k-points, bands at 4 k-points): 63 s on 32 vCPUs (AMD EPYC).", "HSE06 single point (44 atoms, 4 k-points): 26 s on 16 vCPUs (AMD EPYC).", "HSE06+SOC single point (44 atoms, 4 k-points): 2.5 min on 32 vCPUs (Intel Xeon).", "Together these used 2.0 vCPU-hours."]}}